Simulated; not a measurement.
{"formula": "CsLa2AgS4", "space_group": "Cmcm", "property": "relaxed structure and formation energy", "method": {"name": "r²SCAN+rVV10", "program": "dft"}, "notes": ["A learned potential took the relaxation's first steps, and DFT finished it. No distortion of lower symmetry was looked for, except any that an order of spins or orbitals brings, so the crystal may be unstable against one.", "The hull is built from a list of measured and predicted phases of these elements, in the same method. Most of those were relaxed by a learned potential and then loosely by DFT, which in a few left the potential's cell as it was.", "In our tests the cohesive energies of 22 transition metals missed by 0.4 eV per atom on average, and a compound carries its elements' errors in proportion.", "A label such as S1 counts that element's sites, in the structure's order.", "The formation energy is relative to bcc Cs, fcc Ag, double hcp La and orthorhombic S₈.", "Our list of phases has no other structure of this formula, so none was compared.", "r²SCAN+rVV10 puts Cu's and Ag's filled d levels too high, so such a compound's gap is typically 0.6 to 1.1 eV too narrow, and can close."], "values": {"formation_energy_eV_per_atom": -1.933, "energy_above_hull_meV_per_atom": 0, "cohesive_energy_eV_per_atom": 5.02, "band_gap_eV": 1.8, "gap_is_direct": false, "least_direct_gap_eV": 1.81, "density_g_per_cm3": 4.78, "volume_Å3_per_atom": 28.09, "magnetic_order": "none", "dimensions_of_bonding": 3, "is_polar": false, "nearest_neighbours_Å": {"Ag–S": 2.53, "La–S": 2.87, "Cs–S": 3.38}, "neighbours": {"Cs": "8 S (2 at 3.38, 4 at 3.56 and 2 at 3.98 Å) and 3 Ag (2 at 3.88 and 1 at 3.98 Å) [1 more S at 4.60 Å]", "Ag": "4 S at 2.53 Å and 4 La at 3.50 Å [AgS₄ tetrahedron, angles 107 to 115°]", "La": "6 S (3 at 2.87, 1 at 2.88 and 2 at 3.01 Å) and 2 Ag at 3.50 Å [LaS₆ octahedron, angles 80 to 96°]", "S1": "4 La at 3.01 Å and 2 Cs at 3.98 Å", "S2": "2 Ag at 2.53 Å (115° apart), 2 La at 2.88 Å and 2 Cs at 3.38 Å", "S3": "1 Ag at 2.53 Å, 3 La at 2.87 Å and 2 Cs at 3.56 Å"}, "lowest_mixture_of_other_formulas": [{"formula": "CsLa2Ag3S5", "space_group": "Cmcm", "share_of_atoms": 0.458, "formation_energy_eV_per_atom": -1.456, "structure_is_by_analogy": true}, {"formula": "CsLaS2", "space_group": "R-3m", "share_of_atoms": 0.333, "formation_energy_eV_per_atom": -2.194, "structure_is_from": "the Materials Project"}, {"formula": "La2S3", "space_group": "Pnma", "share_of_atoms": 0.208, "formation_energy_eV_per_atom": -2.538, "structure_is_from": "the Materials Project"}], "energy_above_that_mixture_meV_per_atom": -6}, "structure": {"cell": {"a": 4.27, "b": 14.439, "c": 14.581}, "sites": [["Cs", "4c", 0, 0.1108, 0.25], ["Ag", "4c", 0, 0.8351, 0.25], ["La", "8f", 0, 0.3674, 0.0621], ["S", "4a", 0, 0, 0], ["S", "4c", 0, 0.4293, 0.25], ["S", "8f", 0, 0.2589, 0.6032]], "relaxed_in": "r²SCAN+rVV10", "before_relaxation": {"source": "a calculated one from the Alexandria database", "space_group": "Cmcm", "cell": {"a": 4.301, "b": 14.578, "c": 14.692}, "sites": [["Cs", "4c", 0, 0.1101, 0.25], ["Ag", "4c", 0, 0.8346, 0.25], ["La", "8f", 0, 0.3675, 0.062], ["S", "4a", 0, 0, 0], ["S", "4c", 0, 0.4281, 0.25], ["S", "8f", 0, 0.257, 0.6013]]}}, "notes_on_the_results": {"notes": ["Through its 4 S, Ag shares edges with 4 La, and corners with 2 Ag (Ag–S–Ag 115°) and 2 La. Through its 6 S, La shares edges with 2 Ag and 5 La, and corners with 1 Ag and 3 La (La–S–La 144 to 180°). That count leaves out Cs.", "The relaxed crystal is itself among the listed phases, one from Alexandria.", "No moments survive from a start with parallel spins.", "The band gap is indirect, from a point near k = (0, 1, 0.33) to the zone-boundary point k = (0, 1, 0). At their nearest, the two edges' k-points lie 0.14 Å⁻¹ apart. The least direct gap lies at the zone-boundary point k = (0, 1, 0). Here k is in the reciprocal axes of the conventional cell."], "on_the_method": {"known_error": "On compounds with a large volume per atom in our tests, it missed measured formation enthalpies by 0.06 eV per atom and volumes by 1.7% on average. Its competing phases and elements may have used any of our builds. Put on one zero, their energies agreed within 0.13 meV per atom in nine of ten, but about one magnetic run in fifty ended in another state."}}, "run_times": {"relaxation_and_ground_state": ["The learned potential PET-MAD, first guess at the structure, which DFT may not use (16 atoms): 16 s on 4 vCPUs (AMD EPYC).", "r²SCAN+rVV10 single point, 2 runs (16 atoms): 19 s (96 k-points) and 39 s (24 k-points, spin-polarised) on 4 vCPUs.", "r²SCAN+rVV10 relaxation (16 atoms, 24 k-points, 5 steps): 31 s on 4 vCPUs (Intel Xeon 6975P-C).", "r²SCAN+rVV10 single point with band energies, 2 runs (16 atoms, 24 k-points): 41 s (bands at 60 k-points) and 44 s (bands at 14 k-points) on 4 vCPUs (Intel Xeon).", "Together these used 13 vCPU-minutes."]}}